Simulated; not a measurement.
{"formula": "HoInSe2", "space_group": "R-3m", "property": "effective masses", "method": {"name": "r²SCAN+rVV10 without spin–orbit coupling or phonons, as the bare bands' conductivity masses, averaged over each edge's carriers at 300 K", "program": "Our DFT code and BoltzTraP2 26.3.1", "known_error": "We have no test with 4f electrons in the core, and in our tests against HSE06 with spin–orbit coupling, r²SCAN's mean masses were 8% off for the electrons of 12 semiconductors and 13% off for the holes of nine, which were mostly too light."}, "notes": ["A carrier's mass is the harmonic mean over directions.", "The distance to the next band is the least at one k-point, among the states within 0.1 eV of the edge.", "Spin–orbit coupling on its heavy atoms can change the masses markedly.", "Real 4f levels, which are left out, can lie within the gap, and then take the place of a band edge.", "Coordinates of k are in the reciprocal axes of the conventional cell.", "The remaining notes are on the crystal's structure and ground state.", "Ho is calculated as trivalent, with its 4f electrons held in the core, so their moment and levels are left out. Its PAW file is pslibrary's, regenerated with an added f projector that was set by agreement with VASP."], "caution": "The crystal's structure or ground state is in some doubt; see the notes after the results.", "values": {"electron_mass_mₑ": 0.72, "electron_masses_by_direction_mₑ": {"in the ab plane": 0.55, "along c": 2.1}, "electron_density_of_states_mass_mₑ": 3.0, "effective_density_of_conduction_states_at_300_K_per_cm3": 1.3e+20, "conduction_bottom_at": "near k = (0, 0.46, 1.11)", "distance_to_the_next_conduction_band_eV": 0.0, "hole_mass_mₑ": 0.23, "hole_masses_by_direction_mₑ": {"in the ab plane": 0.4, "along c": 0.12}, "hole_density_of_states_mass_mₑ": 0.26, "effective_density_of_valence_states_at_300_K_per_cm3": 3.3e+18, "valence_top_at": "zone-boundary point k = (0, 0, 1.5)", "distance_to_the_next_valence_band_eV": 1.57}, "structure": {"cell": {"a": 4.073, "c": 23.051}, "sites": [["Ho", "3a", 0, 0, 0], ["In", "3b", 0, 0, 0.5], ["Se", "6c", 0, 0, 0.2639]], "relaxed_in": "r²SCAN+rVV10", "starting_structure": "a calculated one from the Alexandria database"}, "ground_state": {"method": "r²SCAN+rVV10", "program": "our DFT code", "energy_above_hull_meV_per_atom": 35, "magnetic_order_without_4f_moments": "none"}, "notes_on_the_results": {"notes": ["The remaining notes are on the crystal's structure and ground state.", "At its size, the gap in r²SCAN+rVV10 is typically 20 to 40% too narrow, by our tests, and can be under half the real one."]}, "run_times": {"this_property": ["Our DFT code, r²SCAN+rVV10 single point with band energies, 7 runs (4 atoms, 242 k-points): from 8 s (bands at 1 k-point) to 18 s (bands at 320 k-points) on 4 vCPUs (Intel Xeon), summing to 96 s.", "BoltzTraP2, band interpolation and Boltzmann transport (4 atoms, 3 bands, 665 irreducible k-points): 39 s on 4 vCPUs (AMD EPYC).", "Together these used 9.0 vCPU-minutes."]}}